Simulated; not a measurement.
{"formula": "BaMg2Bi2", "space_group": "P-3m1", "property": "point defect", "of": {"defect": "Li on Mg's site"}, "method": {"name": "HSE06 supercell at one k-point, with the atoms held where r²SCAN+rVV10 left them after a search in PBEsol, and corrected for its size", "program": "VASP 6.6.1, with our DFT code for the band gap and the permittivities, and pydefect 0.10.1 for the correction", "known_error": "Only two deep acceptors' levels were checked, which were 0.06 and 0.13 eV deeper than measured."}, "notes": ["Charges from +1 to −1 were calculated, in a supercell of 50 atoms whose images lie 11.8 Å apart. There, at one mean-value k-point, away from Γ, VASP relaxed six defect structures with PBEsol, and then, with r²SCAN+rVV10, the best at each charge that the defect held. A relaxation stops, often at its first step in the second functional, once it is predicted to gain under 4 meV more in the first or 8 meV in the second, and that gain is counted. One that runs out of steps may have up to 50 meV left. The size correction (after Kumagai and Oba) uses a static permittivity of 15.5 to 17.2 by axis.", "Only the nearest neighbours are listed, so longer bonds may be left out.", "A shallow level's depth isn't the hybrid's own, since the model takes its mass and permittivity from the study in r²SCAN.", "The remaining notes are on the crystal's structure and ground state.", "The ground state's two gaps alone don't show whether spin–orbit coupling has inverted the bands.", "Without spin–orbit coupling, the gap in r²SCAN+rVV10 of a compound of Pb, Bi or Po can be far wider than the real one, as it is in PbTe and Bi₂Te₃.", "With spin–orbit coupling a gap in r²SCAN+rVV10 is usually too narrow, unless the bands are inverted, so it needn't be nearer the real one than the gap without."], "caution": "Some of these results are doubtful; see the notes after them.", "values": {"host_band_gap_eV": 1.12, "stable_charges": [0, -1], "transition_levels": [{"charges": "0/-1", "above_valence_band_eV": 0.02, "below_conduction_band_eV": 1.1, "kind": "shallow acceptor"}]}, "structure": {"cell": {"a": 4.864, "c": 8.247}, "sites": [["Ba", "1a", 0, 0, 0], ["Mg", "2d", "1/3", "2/3", 0.3778], ["Bi", "2d", "1/3", "2/3", 0.7357]], "relaxed_in": "r²SCAN+rVV10", "starting_structure": "a measured one from the Crystallography Open Database"}, "ground_state": {"method": "r²SCAN+rVV10", "program": "our DFT code", "energy_above_hull_meV_per_atom": 0, "magnetic_order": "none"}, "notes_on_the_results": {"notes": ["VASP then ran HSE06 on two of the defect's structures and on the perfect cell, with the atoms held. Those are the states that were stable in r²SCAN or might become so, and the hybrid hasn't tested any other charge. The valence-band top is the perfect cell's highest level, moved by r²SCAN's step from its k-point to the true top, and the gap of 1.1 eV is HSE06's by our DFT code. These values leave out spin–orbit coupling, which narrows the ground state's gap by 0.59 eV.", "As the Fermi level rises through the gap, the defect's charge goes from 0 to −1. (0/−1) is shallow: no deeper state of its hole was found, and a hydrogen-like model with a calculated band mass of 0.33 free-electron masses binds it by roughly 0.018 eV. No positive state was found to be stable in the gap.", "Counting from the valence-band top, the study from r²SCAN+rVV10's energies, in the same gap, has (0/−1) shallow, about 0.018 eV from the valence-band top by a hydrogen-like model.", "At a charge of −1, it has 4 Bi at 2.94 to 2.98 Å and 3 Mg at 3.38 Å, where Mg had 4 Bi at 2.96 Å and 3 Mg at 3.46 Å.", "In HSE06 some of the charge is in a band at a charge of 0, so that state is left out.", "These further numbers aren't settled. A state at a charge of 0 isn't counted, since some of the charge is in a band. If it is counted, then by HSE06's own states, at 0 and −1, (0/−1) lies 0.02 eV inside the valence band. The energy of so spread a hole depends on the cell. At its one k-point, the perfect crystal's highest filled level lies 0.25 eV below the valence-band top, and the hole gains up to 0.08 eV by exchange with itself."]}, "run_times": {"this_property": ["Our DFT code, r²SCAN single point, 2 runs (5 atoms): 4 s (75 k-points) and 6 s (288 k-points) on 4 vCPUs (AMD EPYC).", "Our DFT code, r²SCAN single point with band energies, 4 runs (5 atoms): from 5 s (75 k-points, bands at 12 k-points) to 8 s (75 k-points, bands at 68 k-points) on 4 vCPUs (AMD EPYC), summing to 26 s.", "Our DFT code, HSE06 single point with band energies (5 atoms, 144 k-points, bands at 2 k-points): 38 s on 16 vCPUs (AMD EPYC).", "Our DFT code, r²SCAN DFPT Γ-point phonons, permittivity and Born charges with their ground state (5 atoms, 196 k-points, 847-point k-mesh for the density and further k-points of its own for the field's response): 57 s on 16 vCPUs (AMD EPYC).", "pydefect, finite-size charge corrections, 6 runs: 2 to 3 s each on 4 vCPUs, summing to 14 s.", "Its runs, timed or not, include those on the perfect crystal, and the semilocal search for the defect's structures."]}}